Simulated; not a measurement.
{"formula": "Ba3NiSn2O9", "space_group": "P-3m1", "property": "electric field gradients and quadrupole couplings", "method": {"name": "r²SCAN+U (U = 2.4 eV on Ni)", "program": "our DFT code", "known_error": "In our tests on 74 crystals, none a known magnet or with a U, 83 quadrupole couplings lay typically 10% from the measured ones, but small ones can be far off, and in four salts with nearly degenerate d orbitals Fe's Mössbauer splittings were mostly 1.6 to 3 times too large."}, "notes": ["The gradients are for atoms at rest. Vzz is the tensor's principal value of largest size. A coupling is the size of eQVzz/h, for the isotope's tabulated quadrupole moment Q (Stone, IAEA, INDC(NDS)-0833, 2021). A site's number counts its element's sites in the structure's order.", "Spin–orbit coupling is left out, which can move the gradients at and beside Sn. In our tests it moved some heavy elements' by next to nothing, and Bi's in Bi₂Se₃ by over half.", "The gradient at Ni is less sure than the known error says. In our repeats of gradients over 0.3 × 10²¹ V/m² that passed our other checks, our DFT code's and VASP's sizes differed by over a quarter at 17 of 48 sites of Ni and 12 of 44 of Ir, against 4% of all others.", "The gradients are those of the magnetic state, whose order, uneven filling of the orbitals or slight distortion can give a site a gradient or an asymmetry that the structure's symmetry forbids. Where it makes a site's atoms differ, the largest is given. An NQR line leaves out the hyperfine field of that order, which would split it.", "The remaining notes are on the crystal's structure and ground state.", "r²SCAN+U can choose the wrong magnetic order, or give one to a crystal that really has none."], "caution": "Some of these results are doubtful; see the notes after them.", "structure": {"cell": {"a": 5.756, "c": 7.06}, "sites": [["Ba", "1a", 0, 0, 0], ["Ba", "2d", "1/3", "2/3", 0.3411], ["Ni", "1b", 0, 0, 0.5], ["Sn", "2d", "1/3", "2/3", 0.8296], ["O", "3e", 0.5, 0, 0], ["O", "6i", 0.1632, 0.8368, 0.6621]], "relaxed_in": "r²SCAN+U (U = 2.4 eV on Ni)", "starting_structure": "a calculated one from the Alexandria database"}, "values": {"sites": {"Ba1": {"Vzz_1e21_V_per_m2": -2.64, "asymmetry": 0.0, "isotope": "137Ba", "quadrupole_coupling_size_MHz": 15.1, "highest_NQR_line_MHz": 7.54}, "Ba2": {"Vzz_1e21_V_per_m2": 1.85, "asymmetry": 0.0, "isotope": "137Ba", "quadrupole_coupling_size_MHz": 10.5, "highest_NQR_line_MHz": 5.27}, "Ni": {"Vzz_1e21_V_per_m2": 0.27, "asymmetry": 0.0, "isotope": "61Ni", "quadrupole_coupling_size_MHz": 1.06, "highest_NQR_line_MHz": 0.531}, "Sn": {"Vzz_1e21_V_per_m2": -0.71, "asymmetry": 0.0}, "O1": {"Vzz_1e21_V_per_m2": 10.9, "asymmetry": 0.0, "Vzz_axis": "towards a neighbouring Sn", "isotope": "17O", "quadrupole_coupling_size_MHz": 6.75, "highest_NQR_line_MHz": 2.02}, "O2": {"Vzz_1e21_V_per_m2": 14.5, "asymmetry": 0.0, "Vzz_axis": "along its bonds to Ni and Sn", "isotope": "17O", "quadrupole_coupling_size_MHz": 8.95, "highest_NQR_line_MHz": 2.68}}}, "ground_state": {"method": "r²SCAN+U", "program": "our DFT code", "energy_above_hull_meV_per_atom": 117, "magnetic_order": "ferrimagnetic"}, "notes_on_the_results": {"notes": ["By Löwdin's projections, O1's p orbital along the axis of Vzz holds 1.51 electrons, and the two across it 1.77 each on average; O2's p orbital along the axis of Vzz holds 1.45 electrons, and the two across it 1.77 each on average. These counts move charge from anions to cations, so they compare only between sites with like neighbours, and to about 0.03 electron. In our tests such counts followed large changes of a gradient, but not always those of about 10%.", "At Ba1, Ba2, Ni and Sn, a coarser mesh of k-points may change the gradient by up to a quarter, or by 0.04 × 10²¹ V/m² where it is small.", "The remaining notes are on the crystal's structure and ground state.", "The electrons with a U may settle in several states, and this is the lowest that a search found in this cell.", "The ground state's Fermi level lies about 0.9 eV below a gap of about 1.1 eV, with 2 holes between them for every 15 atoms.", "The crystal comes out as a metal with its U, which suits insulators: a U favours moments, and an order of charges or orbitals that would open a gap can be missed."]}, "run_times": {"this_property": ["Our DFT code, r²SCAN+U single point with electric field gradients, 2 runs (15 atoms, spin-polarised): 33 s (525 k-points) and 57 s (972 k-points) on 16 vCPUs (AMD EPYC).", "Our DFT code, r²SCAN+U single point (15 atoms, 525 k-points, spin-polarised): 40 s on 16 vCPUs (AMD EPYC).", "Together these used 35 vCPU-minutes."]}}